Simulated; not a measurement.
{"formula": "Sr2Pd3InGe4", "space_group": "P-4m2", "property": "orbital make-up of the electronic states", "method": {"name": "r²SCAN, with Löwdin's projections of the states", "program": "our DFT code", "known_error": "In our tests on 61 crystals, our DFT code and VASP agreed within 0.05 eV on a centre and 1 point on a share nine times in ten, but another choice of orbitals often changes a share by 10 to 60% of itself, and typically moves a centre by 0.1 eV, or by 0.3 for an early metal's d and 0.7 for a metal's p."}, "notes": ["Our DFT code projects the states on free atoms' orbitals, made orthogonal by Löwdin's method, and our own script averages over energy, so counts and shares are approximate.", "A shell's centre is the mean energy of the middle 80% of its filled states, over all its element's atoms, and its marks are the means around their 10% and 90% points. Its count includes its share of the bonds, so a formally empty shell has one too.", "Energies are from the Fermi level, and states are counted down to −12 eV, or −17 for In 5s, In 5p, Ge 4s and Ge 4p. A shell may have gaps between its marks, so its centre is a mean and needn't be a level. Weight in a distant band can pull a mark far out, and the centre too.", "Densities of states are of both spins, and are converged to about 5%, except beside narrow peaks and in dips. Those at the Fermi level are averaged over about 0.1 eV, so beside a steep edge they take in its tail.", "The rest of the states lies in shells that aren't named, such as most elements' outer s, or in no orbital, as between the atoms. Most metals' empty p shells aren't projected on, so their neighbours' counts and shares take in part of that weight.", "The empty d shell of Sr is projected on for the shares, and not for the counts.", "The d shell of Sr is wide enough to take in part of the neighbours' states, so its weight at the Fermi level can be too high.", "These states are calculated without spin–orbit coupling, which would split In 5p."], "structure": {"cell": {"a": 4.375, "c": 10.807}, "sites": [["Sr", "2g", 0, 0.5, 0.2592], ["Pd", "1a", 0, 0, 0], ["Pd", "2g", 0, 0.5, 0.6199], ["In", "1b", 0.5, 0.5, 0], ["Ge", "1c", 0.5, 0.5, 0.5], ["Ge", "1d", 0, 0, 0.5], ["Ge", "2g", 0, 0.5, 0.8514]], "relaxed_in": "r²SCAN", "starting_structure": "a calculated one from the Alexandria database"}, "values": {"filled_shells": {"Pd 4d": {"electrons_per_atom": 9.3, "centre_eV": -3.36, "lower_mark_eV": -4.9, "upper_mark_eV": -1.7}, "In 5s": {"electrons_per_atom": 1.1, "centre_eV": -6.35, "lower_mark_eV": -10.0, "upper_mark_eV": -1.9}, "In 5p": {"electrons_per_atom": 2.1, "centre_eV": -3.98, "lower_mark_eV": -9.1, "upper_mark_eV": -0.8}, "Ge 4s": {"electrons_per_atom": 1.5, "centre_eV": -8.52, "lower_mark_eV": -10.4, "upper_mark_eV": -2.5}, "Ge 4p": {"electrons_per_atom": 3.0, "centre_eV": -2.88, "lower_mark_eV": -5.9, "upper_mark_eV": -0.5}}, "states_at_the_fermi_level_per_eV_per_atom": 0.43, "mean_states_per_eV_per_atom_in_ranges_from_the_fermi_level": {"−1.5 to 0 eV": 0.51, "−0.3 to 0 eV": 0.44, "0 to 0.3 eV": 0.37, "0 to 1.5 eV": 0.32}, "shares_at_the_fermi_level_percent": {"Ge 4p": 47, "Pd 4d": 20, "Sr 4d": 16, "Ge 4s": 7, "In 5p": 4, "In 5s": 1, "the rest": 6}, "states_at_the_fermi_level_per_eV_per_atom_of_its_element": {"Sr 4d": 0.34, "Pd 4d": 0.29, "In 5s": 0.027, "In 5p": 0.16, "Ge 4s": 0.071, "Ge 4p": 0.51}}, "ground_state": {"method": "r²SCAN", "program": "our DFT code", "energy_above_hull_meV_per_atom": 34, "magnetic_order": "none"}, "notes_on_the_results": {"notes": ["Within 1.5 eV of the Fermi level the density of states, per eV and atom and averaged over about 0.1 eV, is highest (0.58) at −0.75 eV. Within 1.5 eV of the Fermi level it is lowest (0.23) at the upper end of that range."]}, "run_times": {"this_property": ["Our DFT code, r²SCAN single point with density of states, 2 runs (10 atoms, 256 k-points, 1,350-point k-mesh for the density of states): 30 to 33 s each on 16 vCPUs (AMD EPYC).", "Of these, the runs added for the analysis of the shells (methods run: r²SCAN) used 8.0 vCPU-minutes.", "Of these, the runs added for the analysis of the Fermi level (methods run: r²SCAN) used 8.8 vCPU-minutes.", "A calculation may also rest on runs that weren't added for it."]}}